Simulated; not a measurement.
{"formula": "Sc3Hf4NbN8", "space_group": "R-3m", "property": "electric field gradients and quadrupole couplings", "method": {"name": "r²SCAN", "program": "dft", "known_error": "In our tests on 74 crystals, 83 quadrupole couplings of various elements lay typically 10% from the measured ones, and within 25% four times in five, though small ones can be far off."}, "notes": ["The gradients are for atoms at rest. Vzz is the tensor's principal value of largest size. A coupling is the size of eQVzz/h, for the isotope's tabulated quadrupole moment Q (Stone, IAEA, INDC(NDS)-0833, 2021). A site's number counts its element's sites in the structure's order.", "Spin–orbit coupling is left out, which can move the gradients at and beside Hf. In our tests it moved some heavy elements' by next to nothing, and Bi's in Bi₂Se₃ by over half."], "caution": "Some of these results are doubtful; see the notes after them.", "structure": {"cell": {"a": 6.37, "c": 15.537}, "sites": [["Sc", "9d", 0.5, 0, 0.5], ["Hf", "3a", 0, 0, 0], ["Hf", "9e", 0.5, 0, 0], ["Nb", "3b", 0, 0, 0.5], ["N", "6c", 0, 0, 0.2517], ["N", "18h", 0.165, 0.835, 0.0816]], "relaxed_in": "r²SCAN", "starting_structure": "a calculated one from the Alexandria database"}, "values": {"sites": {"Sc": {"Vzz_1e21_V_per_m2": -0.33, "asymmetry": 0.26, "isotope": "45Sc", "quadrupole_coupling_size_MHz": 1.74, "highest_NQR_line_MHz": 0.371}, "Hf1": {"Vzz_1e21_V_per_m2": 0.03}, "Hf2": {"Vzz_1e21_V_per_m2": 2.98, "asymmetry": 0.33, "isotope": "177Hf", "quadrupole_coupling_size_MHz": 243, "highest_NQR_line_MHz": 51.4}, "Nb": {"Vzz_1e21_V_per_m2": 0.68, "asymmetry": 0.0, "Vzz_axis": "along c", "isotope": "93Nb", "quadrupole_coupling_size_MHz": 5.28, "highest_NQR_line_MHz": 0.88}, "N1": {"Vzz_1e21_V_per_m2": 0.01}, "N2": {"Vzz_1e21_V_per_m2": 0.49, "asymmetry": 0.04, "isotope": "14N", "quadrupole_coupling_size_MHz": 0.244, "highest_NQR_line_MHz": 0.186}}}, "ground_state": {"method": "r²SCAN", "program": "dft", "energy_above_hull_meV_per_atom": 34, "magnetic_order": "none"}, "notes_on_the_results": {"notes": ["At Nb, a coarser mesh of k-points changes the gradient by 10%.", "By Löwdin's projections, Nb's d orbitals hold 3.96 electrons, and dxy + dx²−y² − (dxz + dyz)/2 − dz² is +0.04, with z along the axis of Vzz. These counts move charge from anions to cations, so they compare only between sites with like neighbours, and to about 0.03 electron. A positive imbalance makes Vzz more positive, but uneven p orbitals, which aren't counted, often outweigh it.", "At Sc, Hf1, Hf2, N1 and N2, a coarser mesh of k-points may change the gradient by up to a quarter, or by 0.04 × 10²¹ V/m² where it is small.", "At Hf1 the asymmetry comes out as 0.00, and 177Hf's coupling and highest NQR line as 2.76 and 0.591 MHz. Only Vzz is given as a value, and it shows only that the gradient is near zero, since in a metal so small a one may be mostly the k-mesh's noise.", "At N1 the asymmetry comes out as 0.00, and 14N's coupling and highest NQR line as 0.0028 and 0.0021 MHz. Only Vzz is given as a value, and it shows only that the gradient is near zero, since in a metal so small a one may be mostly the k-mesh's noise."]}, "run_times": {"this_property": ["r²SCAN single point with electric field gradients, 2 runs (16 atoms): 11 s (8×8×8 k-mesh) and 17 s (1,024 k-points) on 16 vCPUs (AMD EPYC).", "r²SCAN single point (16 atoms, 11×11×11 k-mesh): 19 s on 16 vCPUs (AMD EPYC).", "Together these used 13 vCPU-minutes."]}}